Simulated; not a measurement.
{"formula": "MgBeSn2As4", "space_group": "I-4", "property": "point defect", "of": {"defect": "V on Sn's site", "site": ["Sn", "2d", 0, 0.5, 0.75]}, "method": {"name": "HSE06 supercell at one k-point, with the atoms held where r²SCAN+rVV10 left them after a search in PBEsol, and corrected for its size", "program": "VASP 6.6.1, with our DFT code for the band gap and the permittivities, our DFT code for the step to the valence-band top, and pydefect 0.10.1 for the correction", "known_error": "Twelve levels of V to Ni in five semiconductors, none an oxide or halide, lay 0.2 eV too near the valence band on average and up to 0.75. Any check of this hybrid's levels against measurement, here or in the notes, used r²SCAN's step from the supercell's highest filled level to the valence-band top. None was repeated with the hybrid's own step, which is used here. That step is calculated in our DFT code, and is taken to be the same in VASP."}, "notes": ["Charges from +1 to −3 were calculated, in a supercell of 48 atoms whose images lie 10.9 Å apart. There, at one mean-value k-point, away from Γ, VASP relaxed 24 defect structures with PBEsol, and then, with r²SCAN+rVV10, the best at each charge that the defect held. A relaxation stops, often at its first step in the second functional, once it is predicted to gain under 4 meV more in the first or 8 meV in the second, and that gain is counted. One that runs out of steps may have up to 50 meV left. The size correction (after Kumagai and Oba) uses a static permittivity of 13.0 to 13.3 by axis. Of two sites it is on the one that is lowest at a charge of +1, by 0.02 eV in PBEsol. Its other charges were started only there, and on another site its levels may differ.", "Where V has a partly filled d or f shell, its levels are less sure, since its structures and spins come from semilocal functionals, and a hybrid too can misplace such a shell.", "Only the nearest neighbours are listed, so longer bonds may be left out.", "The remaining notes are on the crystal's structure and ground state.", "With spin–orbit coupling a gap in r²SCAN+rVV10 is usually too narrow, so it needn't be nearer the real one than the gap without."], "caution": "The crystal's structure or ground state is in some doubt; see the notes after the results.", "structure": {"cell": {"a": 5.787, "c": 11.729}, "sites": [["Mg", "2a", 0, 0, 0], ["Be", "2c", 0, 0.5, 0.25], ["Sn", "2b", 0, 0, 0.5], ["Sn", "2d", 0, 0.5, 0.75], ["As", "8g", 0.2217, 0.273, 0.1341]], "relaxed_in": "r²SCAN+rVV10", "starting_structure": "a calculated one from the Open Quantum Materials Database"}, "values": {"host_band_gap_eV": 1.27, "stable_charges": [0, -1], "transition_levels": [{"charges": "0/-1", "above_valence_band_eV": 0.05, "below_conduction_band_eV": 1.22}]}, "ground_state": {"method": "r²SCAN+rVV10", "program": "our DFT code", "energy_above_hull_meV_per_atom": 23, "magnetic_order": "none"}, "notes_on_the_results": {"notes": ["VASP then ran HSE06 on five of the defect's structures and on the perfect cell, with the atoms held. Those are the states that were stable in r²SCAN or might become so, with any other spin that lay lowest in PBEsol but that neither of the two could hold, and the hybrid hasn't tested any other charge. The valence-band top is the perfect cell's highest level, moved by HSE06's own step from its k-point to the true top, and the gap of 1.3 eV is HSE06's by our DFT code. These values leave out spin–orbit coupling, which narrows the ground state's gap by 0.10 eV. The step from the perfect cell's highest filled level to the valence-band top is 0.43 eV, by two HSE06 runs in our DFT code on r²SCAN+rVV10's structures: the perfect supercell at its one k-point, and the crystal's own cell on a k-mesh. Having only one k-point shifts that level, usually downwards through the exact exchange, and counting the step from it cancels that error.", "As the Fermi level rises through the gap, the defect's charge goes from 0 to −1. (0/−1) lies 0.05 eV above the valence-band top and 1.22 eV below the conduction-band bottom. No positive state was found to be stable in the gap (though the crossing (+1/0) lies only 0.37 eV inside the valence band).", "Counting from the valence-band top, the study from r²SCAN+rVV10's energies, in the same gap, has (+1/0) at 0.02 eV; (0/−1) at 0.35 eV.", "At a charge of 0, with one unpaired electron and 78% of the atoms' spin on one V, it has 4 As at 2.42 to 2.47 Å, where Sn had 4 As at 2.63 Å. At a charge of −1, with two unpaired electrons and 89% of the atoms' spin on one V, it has 4 As at 2.49 Å, where Sn had 4 As at 2.63 Å.", "In HSE06 some of the charge is in a band at a charge of −3, so that state is left out.", "The remaining notes are on the crystal's structure and ground state.", "At its size, the gap in r²SCAN+rVV10 is typically 20 to 40% too narrow, by our tests, and can be under half the real one."]}, "run_times": {"this_property": ["Our DFT code, r²SCAN single point, 2 runs (8 atoms): 7 s (200 k-points) and 8 s (4×4×4 k-mesh) on 4 vCPUs.", "Our DFT code, r²SCAN single point with band energies, 2 runs (8 atoms, 128 k-points): 10 s (bands at 8 k-points) and 16 s (bands at 97 k-points) on 4 vCPUs.", "Our DFT code, HSE06 single point with band energies (8 atoms, 75 k-points, bands at 2 k-points): 49 s on 16 vCPUs (AMD EPYC).", "Our DFT code, r²SCAN single point with band energies (8 atoms, 5×5×5 k-mesh, bands at 4 k-points): 8 s on 4 vCPUs (Intel Xeon 6975P-C).", "Our DFT code, r²SCAN DFPT Γ-point phonons, permittivity and Born charges with their ground state (8 atoms, 128 k-points, 9×9×9 k-mesh for the density and further k-points of its own for the field's response): 9.2 min on 4 vCPUs (Intel Xeon Platinum 8259CL).", "pydefect, finite-size charge corrections, 30 runs: 2 to 3 s each on 4 vCPUs (AMD EPYC), summing to 70 s.", "Our DFT code, HSE06 single point of the perfect supercell for the step to the valence-band top (48 atoms, 1 k-point): 26 s on 16 vCPUs (Intel Xeon).", "Our DFT code, HSE06 single point with band edges for the step to the valence-band top (8 atoms, 125 k-points): 23 s on 16 vCPUs (Intel Xeon).", "Its runs, timed or not, include those on the perfect crystal, and the semilocal search for the defect's structures."]}}